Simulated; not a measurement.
{"formula": "LaNi5", "space_group": "P6/mmm", "property": "relaxed structure and ground state", "method": {"name": "LAK", "program": "VASP 6.6.1", "in_general": "The crystal is relaxed with density functional theory in VASP, a plane-wave PAW code, using LAK, a meta-GGA functional, with spin. DFT starts from a learned potential's guess (PET-MAD or PET-OMat) where that lies near the starting structure, and from the starting structure too where the guess goes far. A few collinear magnetic orders are tried wherever a moment survives, and the relaxation keeps the starting symmetry unless such an order lowers it. All this is at 0 K, for perfectly ordered crystals, without zero-point energy, spin–orbit coupling, a Hubbard U or long-range dispersion forces. VASP gives the energies, forces and stresses, and our own optimiser moves the atoms and the cell, with the stress corrected for the finite cutoff."}, "values": {"volume_Å3_per_atom": 14.96, "density_g_per_cm3": 8.0, "formation_energy_eV_per_atom": -0.155, "band_gap_eV": 0.0, "magnetic_order": "ferromagnetic", "net_spin_moment_μB_per_formula_unit": 2.12, "largest_atomic_spin_moment_μB": 0.7}, "structure": {"cell": {"a": 5.081, "c": 4.017}, "sites": [["La", "1a", 0, 0, 0], ["Ni", "2c", "1/3", "2/3", 0], ["Ni", "3g", 0.5, 0, 0.5]], "relaxed_in": "LAK", "starting_structure": "a measured one from the Crystallography Open Database", "before_relaxation": {"space_group": "P6/mmm", "cell": {"a": 5.013, "c": 3.987}, "sites": [["La", "1a", 0, 0, 0], ["Ni", "2c", "1/3", "2/3", 0], ["Ni", "3g", 0.5, 0, 0.5]]}}, "measured": ["Measured at an unlisted temperature: a = 5.013 Å and c = 3.987 Å (Kisi et al., Journal of Alloys and Compounds, 1992; COD 1000025). The relaxed volume is 3.5% larger."], "notes_on_the_results": {"notes": ["Relaxed LaNi₅: space group P6/mmm, 6 atoms in the primitive cell, 14.96 Å³ per atom, 8.00 g/cm³", "Neighbours: La has 18 Ni (6 at 2.93 and 12 at 3.24 Å) and 2 La at 4.02 Å. Ni1 has 9 Ni (6 at 2.49 and 3 at 2.93 Å) and 3 La at 2.93 Å. Ni2 has 8 Ni (4 at 2.49 and 4 at 2.54 Å) and 4 La at 3.24 Å [icosahedron].", "Formation energy: −0.155 eV per atom, from double hcp La (space group P6_3/mmc, antiferromagnetic in LAK, unlike the real metal) and ferromagnetic fcc Ni (space group Fm-3m).", "Magnetism: ferromagnetic, with a net moment of 2.12 μB per formula unit (μ₀M = 0.275 T). The moments within atomic spheres, whose radii are about 0.4 of each atom's shortest bond and so grow with it, are La −0.18, Ni1 0.59, Ni2 0.70 μB.", "This is the lowest state found from 11 collinear starts. On the structure relaxed from parallel spins, rougher runs with fewer k-points give the states these energies in meV per Ni, by the share of pairs that are opposed: parallel, 0; all of Ni2–Ni2 at 4.02 Å and all at 4.75 Å (0.8 μB on only 3/5 of the Ni), +33; 2/3 of Ni1–Ni1 at 2.93 Å and none of Ni2–Ni2 at 4.02 Å (0.4 to 0.8 μB on only 3/5 of the Ni), +68. With each relaxed and with the full k-points, the best other state lies 32 meV per Ni higher. The list leaves out further states, from +77 up.", "Band gap (LAK): none, so it is a metal. The density of states at the Fermi level, averaged over about 0.1 eV, is 0.67 per eV per atom. Its spin polarisation is 52%, in favour of the minority spin."]}, "run_times": {"this_calculation": ["VASP, LAK single point, 10 runs: from 2.2 min (6 atoms, 80 k-points, spin-polarised, light settings) to 62 min (12 atoms, 196 k-points, spin-polarised, light settings) on 4 vCPUs, summing to 2.8 h.", "VASP, LAK single point, 5 runs (12 atoms, spin-polarised): from 33 min (320 k-points) to 4.0 h (196 k-points, light settings) on 16 vCPUs (AMD EPYC), summing to 7.1 h.", "The learned potential PET-OMat, finite-difference Hessian to precondition DFT's relaxation, 2 runs: 11 s (12 atoms) and 12 s (6 atoms) on 4 vCPUs.", "VASP, LAK relaxation, 2 runs (spin-polarised, 4 steps): 9.4 min (6 atoms, 288 k-points) and 70 min (12 atoms, 144 k-points) on 16 vCPUs (AMD EPYC).", "VASP, LAK single point with band energies (6 atoms, 640 k-points, bands at 136 k-points, spin-polarised): 12 min on 16 vCPUs (AMD EPYC).", "Together these used 150 vCPU-hours."]}}